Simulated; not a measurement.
{"formula": "AgAlBr2Cl2", "space_group": "P1", "property": "effective masses", "method": {"name": "r²SCAN+rVV10 without spin–orbit coupling or phonons, as the bare bands' conductivity masses, averaged over each edge's carriers at 300 K", "program": "The DFT code and BoltzTraP2 26.3.1", "known_error": "We have no test on bands as narrow as its holes', whose masses depend strongly on the functional, and whose real carriers often hop as small polarons, while in our tests the electrons' masses of 12 semiconductors were 8% off HSE06's."}, "notes": ["A carrier's mass is the harmonic mean over directions.", "The distance to the next band is the least at one k-point, among the states within 0.1 eV of the edge.", "Coordinates of k are in the reciprocal axes of the conventional cell.", "The remaining notes are on the crystal's structure and ground state.", "r²SCAN+rVV10 puts Cu's and Ag's filled d levels too high, so such a compound's gap is typically 1 to 2 eV too narrow, and can close."], "values": {"electron_mass_mₑ": 0.41, "electron_masses_by_direction_mₑ": {"at 19° from [111]": 0.4, "at 18° from a": 0.41, "at 11° from [1−11]": 0.42}, "electron_density_of_states_mass_mₑ": 0.4, "effective_density_of_conduction_states_at_300_K_per_cm3": 6.4e+18, "conduction_bottom_at": "Γ", "distance_to_the_next_conduction_band_eV": 1.83, "hole_mass_mₑ": 4.5, "hole_masses_by_direction_mₑ": {"at 17° from [111]": 2.2, "at 20° from [1−1−1]": 7.0, "at 16° from [01−1]": 13}, "hole_density_of_states_mass_mₑ": 5.2, "effective_density_of_valence_states_at_300_K_per_cm3": 3e+20, "valence_top_at": "zone-boundary point k = (0.5, 0.5, −0.5)", "distance_to_the_next_valence_band_eV": 0.07}, "structure": {"cell": {"a": 5.706, "b": 5.743, "c": 6.602, "alpha": 114.73, "beta": 115.67, "gamma": 89.79}, "sites": [["Ag", "1a", 0, 0, 0], ["Al", "1a", 0.7616, 0.2467, 0.5046], ["Br", "1a", 0.4332, 0.867, 0.2682], ["Br", "1a", 0.6116, 0.571, 0.7406], ["Cl", "1a", 0.1189, 0.1665, 0.7403], ["Cl", "1a", 0.8422, 0.3717, 0.2719]], "relaxed_in": "r²SCAN+rVV10", "starting_structure": "a calculated one from the Open Quantum Materials Database"}, "ground_state": {"method": "r²SCAN+rVV10", "program": "dft", "energy_above_hull_meV_per_atom": 32, "magnetic_order": "none"}, "run_times": {"this_property": ["r²SCAN+rVV10 single point with band energies, 5 runs (6 atoms, 4×4×4 k-mesh): from 7 s (bands at 229 k-points) to 9 s (bands at 320 k-points) on 16 vCPUs (Intel Xeon), summing to 42 s.", "BoltzTraP2, band interpolation and Boltzmann transport (6 atoms, 4 bands, 660 irreducible k-points): 14 s on 4 vCPUs (AMD EPYC).", "Together these used 12 vCPU-minutes."]}}